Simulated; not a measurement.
{"formula": "RbTlCuCl5", "space_group": "C2/c", "property": "orbital make-up of the electronic states", "method": {"name": "r²SCAN+U+rVV10 (U = 3 eV on Cu), with Löwdin's projections of the states", "program": "our DFT code", "known_error": "In our tests on eleven compounds of Cr to Ni, VASP's U, which acts on other orbitals than our DFT code's, gave the d states 1 to 9 points more of the valence edge, in one made the lowest empty state another band's, and moved the d states' centre up by up to 0.4 eV and the anion's p down by up to 0.6 in the five where those were compared, while another choice of orbitals often changes a share by 10 to 60% of itself."}, "notes": ["Our DFT code projects the states on free atoms' orbitals, made orthogonal by Löwdin's method, and our own script averages over energy, so counts and shares are approximate.", "A shell's centre is the mean energy of the middle 80% of its filled states, over all its element's atoms, and its marks are the means around their 10% and 90% points. Its count includes its share of the bonds, so a formally empty shell has one too.", "Energies are from the valence-band top, and states are counted down to −12 eV, or −17 for Rb 4p, Tl 6s, Tl 6p and Cl 3p. A shell may have gaps between its marks, so its centre is a mean and needn't be a level. Weight in a distant band can pull a mark far out, and the centre too.", "The U lowers the filled states of the shell that it acts on and raises the empty ones, so these figures depend on its size.", "The shares of the highest filled and the lowest empty state are means over any states that are degenerate with them. Those within 0.3 eV can differ, since a flatter band nearby can outweigh that state.", "The rest of the states lies in shells that aren't named, such as most elements' outer s, or in no orbital, as between the atoms. Most metals' empty p shells aren't projected on, so their neighbours' counts and shares take in part of that weight.", "These states are calculated without spin–orbit coupling, which would split Rb 4p and Tl 6p."], "structure": {"cell": {"a": 8.564, "b": 11.553, "c": 9.706, "beta": 111.96}, "sites": [["Rb", "4e", 0, 0.3567, 0.25], ["Tl", "4a", 0, 0, 0], ["Cu", "4e", 0, 0.694, 0.25], ["Cl", "4e", 0, 0.0814, 0.25], ["Cl", "8f", 0.1093, 0.2075, 0.6033], ["Cl", "8f", 0.1917, 0.4212, 0.9364]], "relaxed_in": "r²SCAN+U+rVV10 (U = 3 eV on Cu)", "starting_structure": "a calculated one from the Alexandria database"}, "values": {"filled_shells": {"Rb 4p": {"electrons_per_atom": 6.0, "centre_eV": -9.42, "lower_mark_eV": -9.5, "upper_mark_eV": -9.4}, "Tl 6s": {"electrons_per_atom": 1.1, "centre_eV": -6.51, "lower_mark_eV": -12.3, "upper_mark_eV": -2.8}, "Tl 6p": {"electrons_per_atom": 1.3, "centre_eV": null, "lower_mark_eV": null, "upper_mark_eV": -2.6}, "Cu 3d": {"electrons_per_atom": 9.8, "centre_eV": -1.16, "lower_mark_eV": -3.1, "upper_mark_eV": -0.2}, "Cl 3p": {"electrons_per_atom": 5.5, "centre_eV": -2.59, "lower_mark_eV": -4.4, "upper_mark_eV": -1.1}}, "shares_within_0.3_eV_of_the_valence_band_top_percent": {"Cu 3d": 61, "Cl 3p": 35, "Tl 6s": 1, "Tl 6p": 1, "the rest": 3}, "shares_within_0.3_eV_of_the_conduction_band_bottom_percent": {"Cl 3p": 44, "Tl 6s": 34, "Cu 3d": 8, "Tl 6p": 1, "the rest": 14}, "shares_of_the_highest_filled_state_percent": {"Cu 3d": 57, "Cl 3p": 40, "the rest": 2}, "shares_of_the_lowest_empty_state_percent": {"Cl 3p": 41, "Tl 6s": 33, "Cu 3d": 8, "the rest": 18}}, "ground_state": {"method": "r²SCAN+U+rVV10", "program": "our DFT code", "energy_above_hull_meV_per_atom": 49, "magnetic_order": "none"}, "notes_on_the_results": {"notes": ["Part of Tl 6p lies far down, among the s bands, which pull its lower mark down to −15.2 eV, and can pull its centre too, which comes out at −7.80 eV, so neither is given as a value.", "The highest energy at which Rb 4p holds most of the states is −9.34 eV, and the next band begins 2.45 eV above that.", "The remaining notes are on the crystal's structure and ground state.", "r²SCAN+U+rVV10 puts Cu's and Ag's filled d levels too high, so such a compound's gap is typically 1 to 2 eV too narrow, and can close."]}, "run_times": {"this_property": ["Our DFT code, r²SCAN+U+rVV10 single point with density of states (16 atoms, 100 k-points, 486-point k-mesh for the density of states): 54 s on 16 vCPUs (Intel Xeon)."]}}